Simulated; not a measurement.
{"formula": "KCuNpS3", "space_group": "Cmcm", "property": "electric field gradients and quadrupole couplings", "method": {"name": "r²SCAN", "program": "dft", "known_error": "In our tests on 74 crystals, none a known magnet or with a U, 83 quadrupole couplings lay typically 10% from the measured ones, but small ones can be far off, and in four salts with nearly degenerate d orbitals Fe's Mössbauer splittings were mostly 1.6 to 3 times too large."}, "notes": ["The gradients are for atoms at rest. Vzz is the tensor's principal value of largest size. A coupling is the size of eQVzz/h, for the isotope's tabulated quadrupole moment Q (Stone, IAEA, INDC(NDS)-0833, 2021). A site's number counts its element's sites in the structure's order.", "Spin–orbit coupling is left out, which can move the gradients at and beside Np. In our tests it moved some heavy elements' by next to nothing, and Bi's in Bi₂Se₃ by over half.", "The gradients are those of the magnetic state, whose order, uneven filling of the orbitals or slight distortion can give a site a gradient or an asymmetry that the structure's symmetry forbids. Where it makes a site's atoms differ, the largest is given. An NQR line leaves out the hyperfine field of that order, which would split it.", "The remaining notes are on the crystal's structure and ground state.", "A partly filled 5f shell has several states in r²SCAN, and a calculation can end in one that is up to 0.1 eV per atom above the lowest, with another gap and another ranking of the magnetic orders.", "The ground state's moments on neptunium are the spins alone, without the orbital moments that spin–orbit coupling brings. The real moments on neptunium, and their order, may be quite different, or they may vanish.", "r²SCAN puts the filled 5f levels of neptunium too high and the empty ones too low, so the real gap may be much wider than r²SCAN's.", "r²SCAN can choose the wrong magnetic order, or give one to a crystal that really has none."], "caution": "Some of these results are doubtful; see the notes after them.", "structure": {"cell": {"a": 3.982, "b": 13.916, "c": 10.31}, "sites": [["K", "4c", 0, 0.2569, 0.25], ["Cu", "4c", 0, 0.5329, 0.25], ["Np", "4a", 0, 0, 0], ["S", "4c", 0, 0.939, 0.25], ["S", "8f", 0, 0.3768, 0.5644]], "relaxed_in": "r²SCAN", "starting_structure": "a measured one from the Crystallography Open Database"}, "values": {"sites": {"K": {"Vzz_1e21_V_per_m2": -0.54, "asymmetry": 0.03, "isotope": "39K", "quadrupole_coupling_size_MHz": 0.79, "highest_NQR_line_MHz": 0.395}, "Cu": {"Vzz_1e21_V_per_m2": 0.74, "asymmetry": 0.28, "Vzz_axis": "along b", "isotope": "63Cu", "quadrupole_coupling_size_MHz": 3.91, "highest_NQR_line_MHz": 1.98}, "Np": {"Vzz_1e21_V_per_m2": null}, "S1": {"Vzz_1e21_V_per_m2": 4.76, "asymmetry": 0.3, "isotope": "33S", "quadrupole_coupling_size_MHz": 7.99, "highest_NQR_line_MHz": 4.05}, "S2": {"Vzz_1e21_V_per_m2": 4.86, "asymmetry": 0.07, "isotope": "33S", "quadrupole_coupling_size_MHz": 8.15, "highest_NQR_line_MHz": 4.08}}}, "ground_state": {"method": "r²SCAN", "program": "dft", "energy_above_hull_meV_per_atom": 0, "magnetic_order": "ferromagnetic", "kind_of_order_is_decided_in_this_method": false}, "notes_on_the_results": {"notes": ["In 10²¹ V/m², Vzz comes out as +15.3 (asymmetry 0.84) at Np. That isn't given as a value, since the f shell may be partly filled, and this calculation can't be relied on for which of its orbitals are filled.", "By Löwdin's projections, Cu's d orbitals hold 9.72 electrons, and dxy + dx²−y² − (dxz + dyz)/2 − dz² is −0.02, with z along the axis of Vzz. These counts move charge from anions to cations, so they compare only between sites with like neighbours, and to about 0.03 electron. A positive imbalance makes Vzz more positive, but uneven p orbitals, which aren't counted, often outweigh it.", "Where the asymmetry is near 1, Vzz's sign and axis say little.", "The remaining notes are on the crystal's structure and ground state.", "The magnetic order is undecided, since the states that were compared may fill their orbitals differently.", "An earlier run with moments ended about 31 meV per atom below the ground state that is given, in a state of the electrons that the final runs didn't find again. So the crystal's energy is probably too high by about that, and the differences between its magnetic orders are in doubt."]}, "run_times": {"this_property": ["r²SCAN single point with electric field gradients (12 atoms, 144 k-points, spin-polarised): 2.2 min on 16 vCPUs (AMD EPYC).", "r²SCAN single point (12 atoms, 144 k-points, spin-polarised): 2.0 min on 16 vCPUs (AMD EPYC).", "Together these used 67 vCPU-minutes."]}}